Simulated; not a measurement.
{"formula": "Ca3ScSe4", "space_group": "Cmmm", "property": "electric field gradients and quadrupole couplings", "method": {"name": "r²SCAN", "program": "dft", "known_error": "In our tests on 74 crystals, none a known magnet or with a U, 83 quadrupole couplings lay typically 10% from the measured ones, but small ones can be far off, and in four salts with nearly degenerate d orbitals Fe's Mössbauer splittings were mostly 1.6 to 3 times too large."}, "notes": ["The gradients are for atoms at rest. Vzz is the tensor's principal value of largest size. A coupling is the size of eQVzz/h, for the isotope's tabulated quadrupole moment Q (Stone, IAEA, INDC(NDS)-0833, 2021). A site's number counts its element's sites in the structure's order.", "The gradients are those of the magnetic state, whose order, uneven filling of the orbitals or slight distortion can give a site a gradient or an asymmetry that the structure's symmetry forbids. Where it makes a site's atoms differ, the largest is given. An NQR line leaves out the hyperfine field of that order, which would split it."], "caution": "Some of these results are doubtful; see the notes after them.", "values": {"sites": {"Ca1": {"Vzz_1e21_V_per_m2": -0.18, "asymmetry": 0.31, "isotope": "43Ca", "quadrupole_coupling_size_MHz": 0.179, "highest_NQR_line_MHz": 0.038}, "Ca2": {"Vzz_1e21_V_per_m2": 0.25, "asymmetry": 0.88, "isotope": "43Ca", "quadrupole_coupling_size_MHz": 0.25, "highest_NQR_line_MHz": 0.049}, "Sc": {"Vzz_1e21_V_per_m2": -0.35, "asymmetry": 0.75, "Vzz_axis": "along a", "isotope": "45Sc", "quadrupole_coupling_size_MHz": 1.84, "highest_NQR_line_MHz": 0.37}, "Se1": {"Vzz_1e21_V_per_m2": -4.79, "asymmetry": 0.09}, "Se2": {"Vzz_1e21_V_per_m2": 5.09, "asymmetry": 0.05}}}, "structure": {"cell": {"a": 8.23, "b": 11.589, "c": 4.082}, "sites": [["Ca", "2a", 0, 0, 0], ["Ca", "4f", 0.25, 0.25, 0.5], ["Sc", "2b", 0.5, 0, 0], ["Se", "4h", 0.263, 0, 0.5], ["Se", "4i", 0, 0.2576, 0]], "relaxed_in": "r²SCAN", "starting_structure": "a calculated one from the Alexandria database"}, "ground_state": {"method": "r²SCAN", "program": "dft", "energy_above_hull_meV_per_atom": 49, "magnetic_order": "ferromagnetic", "kind_of_order_is_decided_in_this_method": false}, "notes_on_the_results": {"notes": ["At Ca1, Ca2, Se1 and Se2, a coarser mesh of k-points may change the gradient by up to a quarter, or by 0.04 × 10²¹ V/m² where it is small.", "Where the asymmetry is near 1, Vzz's sign and axis say little.", "The remaining notes are on the crystal's structure and ground state.", "The magnetic order is undecided, since the lowest states are too close to rank with confidence. DFT often gives a metal weak moments that the real one lacks, so this one's may not be real."]}, "run_times": {"this_property": ["r²SCAN single point with electric field gradients, 2 runs (8 atoms, spin-polarised): 62 s (960 k-points) and 1.8 min (2,000 k-points) on 16 vCPUs (AMD EPYC)."]}}